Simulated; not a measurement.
{"formula": "LiHgPS4", "space_group": "I-4", "property": "effective masses", "method": {"name": "r²SCAN without spin–orbit coupling or phonons, as the bare bands' conductivity masses, averaged over each edge's carriers at 300 K", "program": "The DFT code and BoltzTraP2 26.3.1", "known_error": "In our tests against HSE06 with spin–orbit coupling, r²SCAN's mean masses were 8% off for the electrons of 12 semiconductors and 13% off for the holes of nine, which were mostly too light."}, "notes": ["A carrier's mass is the harmonic mean over directions.", "The distance to the next band is the least at one k-point, among the states within 0.1 eV of the edge.", "Coordinates of k are in the reciprocal axes of the conventional cell.", "The remaining notes are on the crystal's structure and ground state.", "The gap in r²SCAN is typically 20 to 30% too narrow, by our tests."], "values": {"electron_mass_mₑ": 0.57, "electron_masses_by_direction_mₑ": {"in the ab plane": 0.54, "along c": 0.65}, "electron_density_of_states_mass_mₑ": 0.54, "effective_density_of_conduction_states_at_300_K_per_cm3": 9.9e+18, "conduction_bottom_at": "Γ", "distance_to_the_next_conduction_band_eV": 1.06, "hole_mass_mₑ": 1.2, "hole_masses_by_direction_mₑ": {"in the ab plane": 1.2, "along c": 1.3}, "hole_density_of_states_mass_mₑ": 1.9, "effective_density_of_valence_states_at_300_K_per_cm3": 6.4e+19, "valence_top_at": "zone-boundary point k = (0.5, 0.5, 0)", "distance_to_the_next_valence_band_eV": 0.42}, "structure": {"cell": {"a": 5.952, "c": 9.345}, "sites": [["Li", "2a", 0, 0, 0], ["Hg", "2b", 0, 0, 0.5], ["P", "2c", 0, 0.5, 0.25], ["S", "8g", 0.2012, 0.2807, 0.1396]], "relaxed_in": "r²SCAN", "starting_structure": "a calculated one, made by putting other elements into a structure from the Materials Project or the Crystallography Open Database and relaxing it with the learned potential PET-OMat"}, "ground_state": {"method": "r²SCAN", "program": "dft", "energy_above_hull_meV_per_atom": 0, "magnetic_order": "none"}, "run_times": {"this_property": ["r²SCAN single point with band energies, 2 runs (7 atoms, 4×4×4 k-mesh): 6 s (bands at 3 k-points) and 11 s (bands at 48 k-points) on 4 vCPUs.", "r²SCAN single point with band energies, 4 runs (7 atoms, 4×4×4 k-mesh): from 7 s (bands at 252 k-points) to 12 s (bands at 320 k-points) on 16 vCPUs (AMD EPYC), summing to 37 s.", "BoltzTraP2, band interpolation and Boltzmann transport (7 atoms, 3 bands, 546 irreducible k-points): 24 s on 4 vCPUs (AMD EPYC).", "Together these used 13 vCPU-minutes."]}}